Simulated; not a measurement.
{"formula": "Si3N4", "space_group": "Fd-3m", "property": "pair of antisites", "of": {"defect": "N and Si on each other's sites", "ends_as": "another defect, in which an exchanged atom lies far from the site that it was given", "charge": 0}, "method": {"name": "r²SCAN supercell, relaxed in a fixed cell", "program": "dft", "known_error": "It wasn't checked against measurement; in our tests larger cells changed it by up to 0.52 eV, and may change it by more where the two atoms aren't neighbours or leave their sites."}, "notes": ["Two nearby atoms of unlike elements, from among N and Si, were exchanged in a supercell of 112 atoms that repeats every 10.9 Å, and all atoms were relaxed in the fixed cell.", "Only the neutral defect was calculated, though in a crystal with a gap a charged one may cost less.", "An element's sites are numbered in the order in which the structure lists them.", "The remaining notes are on the crystal's structure and ground state.", "The gap in r²SCAN is typically 20 to 30% too narrow, by our tests."], "structure": {"origin_choice": 2, "cell": {"a": 7.73}, "sites": [["Si", "8a", 0.125, 0.125, 0.125], ["Si", "16d", 0.5, 0.5, 0.5], ["N", "32e", 0.2574, 0.2574, 0.2574]], "relaxed_in": "r²SCAN", "starting_structure": "a calculated one from the Open Quantum Materials Database"}, "values": {"energy_to_exchange_two_nearby_atoms_eV": 13.47}, "ground_state": {"method": "r²SCAN", "program": "dft", "energy_above_hull_meV_per_atom": 161, "magnetic_order": "none"}, "notes_on_the_results": {"notes": ["The cheapest pair is N–Si2 (1.88 Å), whose exchange takes 13.47 eV.", "The exchanged Si ends 1.0 Å from the site that it was given, so the energy is that of what the swap turns into, and not of a plain pair of antisites. The distances that shorten by 0.4 Å or more, to under 3.6 Å, are 2 N–Si from 2.74 to 1.84 Å, 1 Si–Si from 3.38 to 2.55 Å, 1 N–Si from 2.73 to 2.21 Å, 2 Si–Si from 4.30 to 3.33 Å, 2 N–Si from 3.21 to 2.74 Å, 1 N–Si from 3.75 to 3.30 Å and 2 more, which may include new bonds. In all, 1 N and 1 Si move by 0.8 to 1.0 Å.", "The crystal's gap in r²SCAN is 4.03 eV, and the swap leaves 2.0 electrons in it, about 1.7 eV above the valence band, and 2.0 electrons in it, about 2.4 eV above the valence band.", "A learned potential (PET-OMat) finds that N–Si2 (1.88 Å) goes back, so DFT started that pair from the undistorted crystal. Also relaxed: N–Si1 (1.77 Å), 1.49 eV higher; N–Si2 (3.25 Å) from a pushed guess, 2.62 eV higher; N–Si2 (3.38 Å), 5.86 eV higher. The relaxation kept any symmetry that the pair has, which may be all that stops its atoms from going back.", "The remaining notes are on the crystal's structure and ground state.", "The crystal lies 161 meV per atom above another structure of this formula, a measured one (COD 2102550) in space group P6_3/m."]}, "run_times": {"this_property": ["The learned potential PET-OMat, relaxations of a supercell with an antisite pair, 2 runs (112 atoms, 2 defect positions): 67 s to 1.7 min each on 16 vCPUs (AMD EPYC).", "r²SCAN relaxation in a fixed cell, 7 runs (112 atoms, 2×2×2 k-mesh): from 19 s (5 steps) to 73 s (12 steps) on 16 vCPUs (Intel Xeon), summing to 4.2 min.", "r²SCAN single point, 12 runs (112 atoms): from 19 s to 50 s (both of those: 2×2×2 k-mesh, spin-polarised) on 16 vCPUs, summing to 7.1 min.", "r²SCAN single point, 2 runs (14 atoms): 2 s (4×4×4 k-mesh) and 3 s (128 k-points) on 4 vCPUs (Intel Xeon).", "Together these used 3.8 vCPU-hours.", "Its runs, timed or not, include those on the perfect crystal."]}}